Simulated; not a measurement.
{"formula": "Ba2EuPaO6", "space_group": "P2_1/c", "property": "effective masses", "method": {"name": "r²SCAN without spin–orbit coupling or phonons, as the bare bands' conductivity masses, averaged over each edge's carriers at 300 K", "program": "The DFT code and BoltzTraP2 26.3.1"}, "notes": ["A carrier's mass is the harmonic mean over directions.", "The distance to the next band is the least at one k-point, among the states within 0.1 eV of the edge.", "A density-of-states mass is that of one band with both spins which would hold as many carriers.", "The moments are held in their order, which a real crystal may have lost at 300 K. Another order, even of nearly the same energy, can halve or double a heavy mass.", "In reality an actinide's 5f bands are much changed by spin–orbit coupling and by correlation, which are left out, so the figures for any edge that is made of them are only a rough guide.", "Coordinates of k are in the reciprocal axes of the conventional cell.", "The remaining notes are on the crystal's structure and ground state.", "Few compounds of Pa have been made, so a missing competing phase is likelier than usual.", "r²SCAN puts Eu's filled 4f levels too high, which narrows the gap of a compound of divalent Eu or closes it, and its volume can be 5% too small. It also binds trivalent Eu too weakly, by about 0.6 eV for each Eu atom beyond its usual error, in our test against measurement.", "Beside the open 4f shell of trivalent Ce, Eu or Yb, the gap in r²SCAN usually opens at the 4f levels, and was 4 to 8 times too narrow in our tests on five oxides.", "r²SCAN can choose the wrong magnetic order, or give one to a crystal that really has none."], "caution": "Some of these results are doubtful; see the notes after them.", "structure": {"cell": {"a": 6.251, "b": 6.23, "c": 10.768, "beta": 125.3}, "sites": [["Ba", "4e", 0.257, 0.0228, 0.75], ["Eu", "2a", 0, 0, 0], ["Pa", "2d", 0.5, 0, 0.5], ["O", "4e", 0.1789, 0.0219, 0.2584], ["O", "4e", 0.2715, 0.7154, 0.0401], ["O", "4e", 0.3322, 0.2291, 0.0461]], "relaxed_in": "r²SCAN", "starting_structure": "a guess, made by putting other elements into another crystal's structure, and relaxing or resizing it with learned potentials"}, "values": {"electron_mass_mₑ": 14, "electron_masses_by_direction_mₑ": {"along b": 14, "at 23° from [101]": 14, "at 12° from [10−1]": 16}, "electron_density_of_states_mass_mₑ": 8.8, "effective_density_of_conduction_states_at_300_K_per_cm3": 6.6e+20, "conduction_bottom_at": "zone-boundary point k = (0.5, 0, 0)", "distance_to_the_next_conduction_band_of_its_spin_eV": 0.0, "distance_to_the_conduction_bottom_of_the_other_spin_eV": 2.62, "hole_mass_mₑ": 3.4, "hole_masses_by_direction_mₑ": {"at 10° from a": 2.9, "along b": 3.4, "at 10° from the normal to the ab plane": 4.1}, "hole_density_of_states_mass_mₑ": 2.8, "effective_density_of_valence_states_at_300_K_per_cm3": 1.2e+20, "valence_top_at": "Γ", "distance_to_the_next_valence_band_of_its_spin_eV": 0.0, "distance_to_the_valence_top_of_the_other_spin_eV": 0.71}, "ground_state": {"method": "r²SCAN", "program": "dft", "energy_above_hull_meV_per_atom": 0, "magnetic_order": "ferromagnetic", "kind_of_order_is_decided_in_this_method": false}, "notes_on_the_results": {"notes": ["HSE06 puts the conduction bottom at Γ, so the electrons' masses may differ from these.", "The gap of these bands, 0.58 eV, is well under HSE06's, 3.45, so their edges may be other states than the real ones, or have other shapes.", "The remaining notes are on the crystal's structure and ground state.", "Learned potentials relaxed some other structures of this formula and put them higher, and DFT didn't calculate them, so one may still be lower.", "Its Eu has a moment of about 6 μB, which marks it as trivalent, or nearly so. The real trivalent ion has no moment in its ground state, since its orbital moment, which is left out here, cancels its spin. r²SCAN also puts its one empty majority-spin 4f level at or just above the Fermi level, which closes any real gap or makes it far too narrow.", "The magnetic order is undecided, since the lowest states are too close to rank with confidence.", "The gap depends on the order: in r²SCAN and on the same k-points, another state, with opposed spins and no net moment, has a gap that is 0.08 eV wider."], "on_the_method": {"known_error": "We have no test on magnets or on bands as narrow as its electrons' and holes', whose masses depend strongly on the functional, and whose real carriers often hop as small polarons."}}, "run_times": {"this_property": ["r²SCAN single point with band energies, 5 runs (20 atoms, 120 k-points, spin-polarised): from 51 s (bands at 48 k-points) to 1.9 min (bands at 320 k-points) on 16 vCPUs (Intel Xeon), summing to 7.6 min.", "BoltzTraP2, band interpolation and Boltzmann transport (20 atoms, 6 bands, 562 irreducible k-points): 4 s on 4 vCPUs (AMD EPYC).", "Together these used 2.0 vCPU-hours."]}}